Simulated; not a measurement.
{"subject": "Diffusion of one Rh adatom on Rh(111) under 1.5% of biaxial tension", "series": ["Adatoms on Rh(111) under 1.5% of biaxial tension, in which the adatom changes", "Rh adatoms on Rh(111), under strain, in which the biaxial strain changes"], "substrate": "The cell has Rh₆₄ and one adatom, in 10.85 × 10.85 Å at 60°, and is 22.1 Å high. It was cut from the fcc crystal (a = 3.780 Å in PBEsol), with close-packed rows along x, and its lowest 32 atoms are held. The clean slab was relaxed in each semilocal method, also from one random shake, which found nothing lower by over 0.02 eV. No other reconstruction was tried, whatever the real face does.", "method": {"PBEsol": "Plane-wave PAW in the DFT code, with a cutoff of 420 eV (the middle of a smooth one), 3 × 3 k-points centred on Γ, Gaussian smearing of 0.15 eV extrapolated to zero, and a dipole correction. Sites and saddles were run without spin, unless a test of each found a lower magnetic state. Each site and saddle is converged to 0.03 eV/Å on DFT's own forces, and each saddle's DFT curvature along its path is negative or nearly zero, unless a doubt says otherwise. Forces had an SCF tolerance of 1e-6 eV an atom, which is looser than the default. Each energy had the default, and the program's search for lower electronic states. In a magnetic slab that search keeps the order of the slab's moments.", "r²SCAN+rVV10": "Converged in the same way at its own lattice constant (+0.2%), with a cutoff of 450 eV. Its points began at PBEsol's, and it had no search of its own for other sites or paths.", "RPBE": "Converged in the same way at its own lattice constant (+1.9%), with a cutoff of 420 eV. Its points began at PBEsol's, and it had no search of its own for other sites or paths.", "search": "The learned potential PET-MAD-S v1.6.0, corrected to this case's 10 PBEsol points, proposed the structures. From 6 unlike places it found 2 sites and traced 2 paths between sites, and 4 exchanges with one surface atom, of which DFT followed the lowest if it came within about 0.6 eV of the hops. Every energy here is DFT's, but which sites a saddle joins, and the stability of each point in other directions, rest on that corrected potential.", "left_out": "The energies have no zero-point or thermal part, and no spin–orbit coupling. The cell is neutral, and the surface has no defects but those named."}, "known_errors": ["No measurement on a strained, capped, alloyed or partly covered metal was compared. Against 87 measured barriers on flat faces, mostly of metals, r²SCAN+rVV10's median error is 26% (0.08 eV), more often too high than too low, which misses our mark of 20%. Between cases that share an adatom or a substrate and differ by over 0.1 eV, it has the right order in 169 of 186 pairs, with a mean error of 47% of the mean difference. The measurements have errors too, and those of different laboratories sometimes differ severalfold. On the 67 that all three have, the median errors are 25% in r²SCAN+rVV10, 26% in PBEsol and 19% in RPBE.", "Against 26 measured adsorption energies of metal atoms, nearly all on metals, r²SCAN+rVV10's median error is 26% (0.53 eV; always guessing the measured median gives 15%), and it binds too strongly in 21. That misses our mark of 10%.", "A harder search from other starts, begun on another potential, was made for 24 random cases of this sort. It changed none of 31 barriers by over 0.03 eV, and 2 more had a value in only one of the searches. Rearranged structures are only met by chance, and it met one over 0.1 eV below the usual search's lowest in 1 of those cases. In one its lowest site was 1.6 eV (20%) higher.", "In 15 random cases on flat metals, two more layers with a finer k-mesh and more vacuum changed barriers by a mean of 0.01 eV (2% of their mean size) and at most 0.03 eV, and adsorption energies by a mean of 0.04 eV (1% or less of their mean size) and at most 0.14 eV. In 1 case the larger cell gave no barrier. In one more the two cells' lowest sites were unlike structures, 2.8 eV apart.", "In 11 random cases on flat metals, a wider cell changed barriers by a mean of 0.01 eV (3% of their mean size) and at most 0.07 eV, and adsorption energies by a mean of 0.04 eV (1% of their mean size) and at most 0.11 eV. In one more the two cells' lowest sites were unlike structures, 1.1 eV apart."], "meanings": "An adsorption energy is from the clean slab and the free atom, and is negative where the atom binds. A barrier for hopping is the highest saddle on the lowest route that was found from the adatom's lowest site to a copy of it, less that site's energy. A structure counts as rearranged, and not as a site, if an atom of the slab has left its place, or if the adatom lies over 2 Å below where it would touch the slab from above (by covalent radii).", "doubts": ["Some of these results are doubtful; see the notes after them."], "energies_eV": {"barrier for hopping, in the easiest direction": {"PBEsol": 0.196, "r²SCAN+rVV10": 0.181, "RPBE": 0.159}, "adsorption energy": {"PBEsol": -5.035, "r²SCAN+rVV10": -4.241, "RPBE": -3.694}}, "agreement_between_methods": ["The barrier for hopping spans 0.037 eV among these 3 methods, or 21% of their mean size.", "The adsorption energy spans 1.341 eV among these 3 methods, or 31% of their mean size.", "They agree on the sign of each energy that more than one of them gives."], "rates_per_second": {"about": "At 25, 100, 250 and 400 °C, for crossing one copy of that saddle from the site that its barrier counts from, by transition-state theory with no tunnelling or recrossing. Every method takes PBEsol's prefactors, which treat the adatom alone, on a held slab, as a quantum harmonic oscillator. The prefactors haven't been checked against measurements, and an error of 0.1 eV in a barrier changes a rate 49-fold at 25 °C and 5.6-fold at 400 °C.", "hopping, in the easiest direction": {"prefactor": "2.7e12, 2.7e12, 2.7e12, 2.7e12 (from vibrations of 3.2, 3.2 and 5.5 THz at the site, and 3.7 and 5.7 THz across the saddle)", "note": "The barrier is under 3 kT from 400 °C in RPBE. The motion is then no longer by separate hops, and the rate is only a scale.", "PBEsol": "1.3e9, 6.0e9, 3.5e10, 9.1e10", "r²SCAN+rVV10": "2.3e9, 9.6e9, 4.8e10, 1.2e11", "RPBE": "5.5e9, 1.9e10, 7.9e10, 1.7e11", "fastest_over_slowest": "4.2, 3.2, 2.3, 1.9"}}, "routes_in_PBEsol": {"barrier for hopping, in the easiest direction": "Routes of this height span the whole plane. On the corrected potential one of them has 2 moves, of 1.6 and 1.6 Å, and advances by (2.7, 0.0) Å."}, "sites_and_saddles_in_PBEsol": {"lowest site": {"place": "an hcp hollow (above an atom of the second layer)", "nearest_neighbours_A": "3 Rh at 2.42", "height_over_the_clean_slab's_outermost_atom_A": 1.73, "most_displaced_atom_of_the_slab": "Rh, by 0.16 Å", "adatom's_Bader_charge_e": 0.01, "adatom's_Hirshfeld_moment_muB": 0.0, "change_in_the_work_function_eV": -0.36, "atoms_around_the_adatom_A": "Rh 0.00 0.00 0.00; Rh -1.49 0.86 -1.70; Rh 0.00 -1.73 -1.70; Rh 1.49 0.86 -1.70; Rh 0.00 3.13 -1.72; Rh 2.71 -1.57 -1.72; Rh -2.71 -1.57 -1.72; Rh 0.00 0.00 -3.82"}, "saddle of the hop": {"energy_over_the_lowest_site_eV": 0.196, "place": "a bridge", "nearest_neighbours_A": "2 Rh at 2.38, 1 Rh at 2.84", "height_over_the_clean_slab's_outermost_atom_A": 1.86, "most_displaced_atom_of_the_slab": "Rh, by 0.15 Å", "adatom's_Bader_charge_e": 0.01, "adatom's_Hirshfeld_moment_muB": 0.0, "change_in_the_work_function_eV": -0.38, "adatom's_rough_share_of_the_motion_along_the_path": 0.96, "atoms_around_the_adatom_A": "Rh 0.00 0.00 0.00; Rh -0.70 1.32 -1.85; Rh 0.79 -1.27 -1.85; Rh -1.91 -1.10 -1.80; Rh 2.05 1.19 -1.80; Rh -3.35 1.22 -1.85; Rh -0.62 -3.52 -1.85; Rh 0.75 0.43 -3.98; Rh 0.75 3.58 -1.85; Rh 3.48 -1.14 -1.85"}, "other site 1": {"energy_over_the_lowest_site_eV": 0.088, "place": "an fcc hollow (above no atom of the second layer)", "nearest_neighbours_A": "3 Rh at 2.46", "height_over_the_clean_slab's_outermost_atom_A": 1.9, "most_displaced_atom_of_the_slab": "Rh, by 0.07 Å", "adatom's_Bader_charge_e": 0.01, "adatom's_Hirshfeld_moment_muB": 0.0, "change_in_the_work_function_eV": -0.4, "atoms_around_the_adatom_A": "Rh 0.00 0.00 0.00; Rh 0.00 1.61 -1.85; Rh 1.40 -0.81 -1.85; Rh -1.40 -0.81 -1.85; Rh 2.72 1.57 -1.89; Rh 0.00 -3.14 -1.89; Rh -2.72 1.57 -1.89"}}, "clean_surface": {"work_function_eV": {"PBEsol": 5.25, "r²SCAN+rVV10": 5.15, "RPBE": 4.92}, "top_layer's_d_band_centre_from_the_Fermi_level_eV": {"PBEsol": {"Rh": -1.77}}, "largest_Hirshfeld_moment_of_an_atom_muB": {"PBEsol": 0.0, "r²SCAN+rVV10": 0.61, "RPBE": 0.0}}, "free_atom": {"moment_muB": {"PBEsol": 3.0, "r²SCAN+rVV10": 3.0, "RPBE": 3.0}}, "notes_on_the_results": {"doubts": ["The methods give the adatom unlike spins at its lowest site, with 0.0 μB in PBEsol, 1.3 μB in r²SCAN+rVV10 and 0.0 μB in RPBE.", "The clean slab is magnetic in r²SCAN+rVV10 (up to 0.61 μB on an atom), but not in PBEsol and RPBE. That magnetism may be an error of the functional, which its values then carry."]}, "run_times": ["r²SCAN+rVV10 relaxation of a bulk metal in the DFT code (1 atoms): 9 s on 8 vCPUs (AMD EPYC).", "r²SCAN+rVV10 relaxation of a clean slab (64 atoms): 1,048 s on 16 vCPUs (AMD EPYC).", "PBEsol relaxation of a bulk metal in the DFT code (1 atoms): 8 s on 8 vCPUs (AMD EPYC).", "PBEsol relaxation of a clean slab, 2 runs (64 atoms): 45 to 231 s each on 16 vCPUs (AMD EPYC).", "search for sites and paths on the learned potential PET-MAD-S v1.6.0 (65 atoms): 225 s on 8 vCPUs (AMD EPYC).", "PBEsol single points that steer the search in the DFT code, 2 runs (65 atoms): 110 to 155 s each on 16 vCPUs (AMD EPYC).", "search for sites and paths on the learned potential PET-MAD-S v1.6.0, corrected to the DFT points so far, 2 runs (65 atoms): 127 to 249 s each on 8 vCPUs (AMD EPYC, Intel Xeon).", "PBEsol points that settle a minimum, and its search for lower states, in the DFT code, 2 runs (65 atoms): 242 to 288 s each on 16 vCPUs (AMD EPYC, Intel Xeon).", "PBEsol points that settle a saddle, and its search for lower states, in the DFT code (65 atoms): 380 s on 16 vCPUs (Intel Xeon).", "PBEsol single point of a clean slab, with the search for lower states, in the DFT code (64 atoms): 349 s on 16 vCPUs (AMD EPYC).", "PBEsol states of a free atom in the DFT code (1 atoms): 15 s on 8 vCPUs (AMD EPYC).", "PBEsol single points for the adatom's vibrations in the DFT code, 2 runs (65 atoms): 363 to 566 s each on 16 vCPUs (Intel Xeon).", "r²SCAN+rVV10 single point of a clean slab, with the search for lower states, in the DFT code (64 atoms): 357 s on 16 vCPUs (AMD EPYC).", "r²SCAN+rVV10 states of a free atom in the DFT code (1 atoms): 35 s on 8 vCPUs (AMD EPYC).", "r²SCAN+rVV10 points that settle a minimum, and its search for lower states, in the DFT code, 2 runs (65 atoms): 1,241 to 1,946 s each on 16 vCPUs (Intel Xeon).", "r²SCAN+rVV10 points that settle a saddle, and its search for lower states, in the DFT code (65 atoms): 1,492 s on 16 vCPUs (Intel Xeon).", "RPBE relaxation of a bulk metal in the DFT code (1 atoms): 8 s on 8 vCPUs (AMD EPYC).", "RPBE relaxation of a clean slab, 2 runs (64 atoms): 99 to 370 s each on 16 vCPUs (AMD EPYC, Intel Xeon).", "RPBE single point of a clean slab, with the search for lower states, in the DFT code (64 atoms): 243 s on 16 vCPUs (AMD EPYC).", "RPBE states of a free atom in the DFT code (1 atoms): 13 s on 8 vCPUs (AMD EPYC).", "RPBE points that settle a minimum, and its search for lower states, in the DFT code, 2 runs (65 atoms): 468 to 1,746 s each on 16 vCPUs (Intel Xeon).", "RPBE points that settle a saddle, and its search for lower states, in the DFT code (65 atoms): 471 s on 16 vCPUs (AMD EPYC)."]}